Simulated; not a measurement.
{"formula": "C14H10BrNO2", "space_group": "P-1", "property": "effective masses", "method": {"name": "r²SCAN+rVV10 without spin–orbit coupling or phonons, as the bare bands' conductivity masses, averaged over each edge's carriers at 300 K", "program": "The DFT code and BoltzTraP2 26.3.1"}, "notes": ["A carrier's mass is the harmonic mean over directions.", "The distance to the next band is the least at one k-point, among the states within 0.1 eV of the edge.", "A density-of-states mass gives the effective density of states at 300 K, and can lie under the conductivity mass where a band isn't parabolic.", "Coordinates of k are in the reciprocal axes of the conventional cell.", "The remaining notes are on the crystal's structure and ground state.", "In a crystal of molecules, the gap in r²SCAN+rVV10 was typically 35 to 45% narrower than by G₀W₀ in our tests."], "caution": "Some of these results are doubtful; see the notes after them.", "structure": {"cell": {"a": 5.262, "b": 9.932, "c": 11.572, "alpha": 108.88, "beta": 101.97, "gamma": 92.28}, "sites": [["C", "2i", 0.0026, 0.1764, 0.158], ["C", "2i", 0.0523, 0.327, 0.7095], ["C", "2i", 0.0754, 0.4752, 0.7382], ["C", "2i", 0.0602, 0.4442, 0.1777], ["C", "2i", 0.1055, 0.74, 0.2379], ["C", "2i", 0.2156, 0.5159, 0.1261], ["C", "2i", 0.2199, 0.1434, 0.2487], ["C", "2i", 0.2457, 0.6618, 0.1538], ["C", "2i", 0.2536, 0.2845, 0.0469], ["C", "2i", 0.2636, 0.216, 0.3778], ["C", "2i", 0.3612, 0.909, 0.5849], ["C", "2i", 0.3874, 0.044, 0.2042], ["C", "2i", 0.4047, 0.9825, 0.7129], ["C", "2i", 0.4728, 0.1906, 0.4604], ["H", "2i", 0.0561, 0.9143, 0.9292], ["H", "2i", 0.1222, 0.8555, 0.2634], ["H", "2i", 0.1691, 0.8001, 0.8041], ["H", "2i", 0.1587, 0.264, 0.6442], ["H", "2i", 0.1343, 0.2934, 0.4136], ["H", "2i", 0.1989, 0.9288, 0.5199], ["H", "2i", 0.278, 0.0603, 0.7505], ["H", "2i", 0.3714, 0.7122, 0.1126], ["H", "2i", 0.3592, 0.9879, 0.1044], ["H", "2i", 0.491, 0.7509, 0.4397], ["O", "2i", 0.3276, 0.176, 0.9863], ["O", "2i", 0.3319, 0.4178, 0.0462], ["N", "2i", 0.0853, 0.2997, 0.1253], ["Br", "2i", 0.2907, 0.5578, 0.6602]], "relaxed_in": "r²SCAN+rVV10", "starting_structure": "a measured one from the Crystallography Open Database"}, "values": {"electron_mass_mₑ": 2.6, "electron_masses_by_direction_mₑ": {"at 4° from the normal to the bc plane": 1.8, "at 16° from [01−1]": 2.9, "at 8° from [011]": 3.9}, "electron_density_of_states_mass_mₑ": 2.3, "effective_density_of_conduction_states_at_300_K_per_cm3": 8.9e+19, "conduction_bottom_at": "zone-boundary point k = (0, 0.5, 0)", "distance_to_the_next_conduction_band_eV": 0.06, "hole_mass_mₑ": 4.7, "hole_masses_by_direction_mₑ": {"at 2° from b": 2.9, "at 3° from the normal to the bc plane": 5.0, "at 11° from the normal to the ab plane": 10}, "hole_density_of_states_mass_mₑ": 3.5, "effective_density_of_valence_states_at_300_K_per_cm3": 1.7e+20, "valence_top_at": "zone-boundary point k = (0.5, 0, −0.5)", "distance_to_the_next_valence_band_eV": 0.03}, "ground_state": {"method": "r²SCAN+rVV10", "program": "dft", "energy_above_hull_meV_per_atom": 257, "magnetic_order": "none"}, "notes_on_the_results": {"on_the_method": {"known_error": "We have no test on crystals of molecules or on bands as narrow as its holes', whose masses depend strongly on the functional, and whose real carriers often hop as small polarons."}}, "run_times": {"this_property": ["r²SCAN+rVV10 single point with band energies, 4 runs (56 atoms, 16 k-points): from 13 s (bands at 58 k-points) to 72 s (bands at 320 k-points) on 16 vCPUs (Intel Xeon), summing to 3.1 min.", "BoltzTraP2, band interpolation and Boltzmann transport (56 atoms, 8 bands, 311 irreducible k-points): 4 s on 4 vCPUs (AMD EPYC).", "Together these used 51 vCPU-minutes."]}}